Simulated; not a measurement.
{"formula": "CsInTe2", "space_group": "C2/c", "property": "relaxed structure and ground state", "method": {"name": "r²SCANh", "program": "dft", "in_general": "The crystal is relaxed with density functional theory in a plane-wave PAW code, using r²SCANh, a hybrid of r²SCAN with a tenth of exact exchange, with spin. DFT starts from a learned potential's guess (PET-MAD or PET-OMat) where that lies near the starting structure, and from the starting structure too where the guess goes far. A few collinear magnetic orders are tried wherever a moment survives, and the relaxation keeps the starting symmetry unless such an order lowers it. All this is at 0 K, for perfectly ordered crystals, without zero-point energy, spin–orbit coupling, a Hubbard U or long-range dispersion forces. Here r²SCAN relaxes each crystal first and searches its magnetic orders. r²SCANh then relaxes it again on a coarser k-mesh, and its energy is corrected to the usual mesh by the change that r²SCAN shows between the two. That leaves an error of about 2 meV per atom in an insulator, and up to 20 in a metal. Where both functionals give a crystal no moments and a gap of over 0.15 eV, and r²SCAN shows that the coarser mesh displaces its structure, that is corrected in the same way.", "caveats": ["Spin–orbit coupling, which is left out, may narrow this gap. In our tests on 257 tellurides, pooled over methods from PBE and r²SCAN to hybrids and G₀W₀, it took 0.2 eV off the gap in the median, and up to 0.6."]}, "values": {"volume_Å3_per_atom": 44.21, "density_g_per_cm3": 4.72, "formation_energy_eV_per_atom": -0.978, "band_gap_eV": 2.41, "least_direct_gap_eV": 2.41, "magnetic_order": "none"}, "structure": {"cell": {"a": 12.537, "b": 12.537, "c": 18.273, "beta": 99.86}, "sites": [["Cs", "8f", 0.0357, 0.1868, 0.3956], ["Cs", "8f", 0.216, 0.4369, 0.1122], ["In", "8f", 0.1028, 0.1882, 0.6654], ["In", "8f", 0.1454, 0.4367, 0.8336], ["Te", "4e", 0, 0.4239, 0.25], ["Te", "4e", 0, 0.9506, 0.25], ["Te", "8f", 0.046, 0.3127, 0.93], ["Te", "8f", 0.205, 0.0615, 0.5708], ["Te", "8f", 0.2368, 0.1875, 0.2508]], "relaxed_in": "r²SCANh", "starting_structure": "a measured one from the Crystallography Open Database", "before_relaxation": {"space_group": "C2/c", "cell": {"a": 12.355, "b": 12.362, "c": 18.105, "beta": 99.89}, "sites": [["Cs", "8f", 0.0361, 0.1874, 0.3966], ["Cs", "8f", 0.2154, 0.4372, 0.1108], ["In", "8f", 0.1031, 0.1877, 0.6654], ["In", "8f", 0.1458, 0.4369, 0.8336], ["Te", "4e", 0, 0.4222, 0.25], ["Te", "4e", 0, 0.9527, 0.25], ["Te", "8f", 0.0461, 0.3127, 0.9304], ["Te", "8f", 0.2049, 0.0614, 0.5698], ["Te", "8f", 0.235, 0.1878, 0.2507]]}}, "measured": ["Measured at an unlisted temperature: a = 12.355 Å, b = 12.362 Å, c = 18.105 Å and β = 99.89° (Lin et al., Inorganic Chemistry, 2013; COD 4336326). The relaxed volume is 3.9% larger. In the measured cell, the relaxed fractional coordinates put every atom within 0.03 Å of its measured place."], "notes_on_the_results": {"notes": ["Relaxed CsInTe₂: space group C2/c, 32 atoms in the primitive cell, 44.21 Å³ per atom, 4.72 g/cm³", "Neighbours: Cs1 has 8 Te (6 at 3.85 to 3.96 and 2 at 4.45 to 4.50 Å) and 2 Cs at 4.43 and 4.44 Å. Cs2 has 8 Te at 3.95 to 4.51 Å and 2 Cs at 4.43 and 4.44 Å. In1 and In2 have 4 Te at 2.79 to 2.81 Å [InTe₄ tetrahedron, angles 104 to 114°]. Te1, Te2 and Te5 have 2 In at 2.79 Å (102 to 103° apart) and 4 Cs at 3.96 to 4.00 Å. Te3 and Te4 have 2 In at 2.80 to 2.81 Å (104 to 105° apart) and 4 Cs (2 at 3.85 to 3.97 and 2 at 4.45 to 4.51 Å).", "Formation energy: −0.978 eV per atom, from bcc Cs (space group Im-3m), tetragonal In (space group I4/mmm) and trigonal Te (space group P3_121).", "Magnetism: no moments.", "r²SCAN had relaxed the crystal to 44.48 Å³ per atom.", "Band gap (r²SCANh): 2.41 eV, direct, at Γ. Spin–orbit coupling, which is left out, may narrow this gap. In our tests on 257 tellurides, pooled over methods from PBE and r²SCAN to hybrids and G₀W₀, it took 0.2 eV off the gap in the median, and up to 0.6. On this structure r²SCAN's gap is 1.90 eV, and direct."]}, "run_times": {"this_calculation": ["The learned potential PET-MAD, first guess at the structure, which DFT may not use (32 atoms): 13 s on 4 vCPUs (AMD EPYC).", "r²SCAN single point, 2 runs (32 atoms): 32 s (30 k-points) and 54 s (9 k-points, spin-polarised) on 16 vCPUs (Intel Xeon).", "r²SCAN single point (32 atoms, 9 k-points): 21 s on 4 vCPUs (AMD EPYC).", "r²SCAN relaxation, 2 runs (32 atoms): 23 s (9 k-points, 6 steps) and 72 s (30 k-points, 2 steps) on 16 vCPUs.", "r²SCANh relaxation (32 atoms, 9 k-points, 5 steps): 5.3 min on 32 vCPUs (Intel Xeon).", "r²SCAN single point with band energies, 2 runs (32 atoms, 9 k-points): 56 s (bands at 46 k-points) and 61 s (bands at 28 k-points) on 16 vCPUs (Intel Xeon).", "r²SCANh single point with band energies (32 atoms, 4 k-points, bands at 1 k-point): 40 s on 32 vCPUs (Intel Xeon).", "Together these used 4.5 vCPU-hours."]}}